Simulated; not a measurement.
{"formula": "CaAl12O19", "space_group": "P6_3/mmc", "property": "vacancy", "of": {"defect": "Al vacancy", "site": ["Al", "12k", 0.1683, 0.3366, 0.1095], "charge": 0}, "method": {"name": "r²SCAN supercell, relaxed in a fixed cell", "program": "dft", "known_error": "In 25 pure metals the vacancy's energy was 0.3 eV from the measured one on average and up to 1.1 eV off, and five vacancies other than O's in compounds with a gap were 0.2 to 1.1 eV too low; no alloy or metallic compound was checked, and of magnetic compounds only two oxides, whose O vacancies were 0.3 and 0.9 eV too high."}, "notes": ["It is in a supercell of 192 atoms that repeats every 9.6 Å.", "In the compound the chemical potential of Al is at most its element's, and wherever it is lower, the vacancy costs less by as much.", "Only the neutral defect was calculated, though in a crystal with a gap a charged one may cost less.", "An element's sites are numbered in the order in which the structure lists them.", "The remaining notes are on the crystal's structure and ground state.", "The gap in r²SCAN is typically 20 to 30% too narrow, by our tests."], "caution": "Some of these results are doubtful; see the notes after them.", "structure": {"cell": {"a": 5.562, "c": 21.819}, "sites": [["Ca", "2c", "1/3", "2/3", 0.25], ["Al", "2a", 0, 0, 0], ["Al", "2b", 0, 0, 0.25], ["Al", "4f", "1/3", "2/3", 0.5283], ["Al", "4f", "1/3", "2/3", 0.6912], ["Al", "12k", 0.1683, 0.3366, 0.1095], ["O", "4e", 0, 0, 0.1501], ["O", "4f", "1/3", "2/3", 0.0546], ["O", "6h", 0.8184, 0.6368, 0.25], ["O", "12k", 0.155, 0.31, 0.5523], ["O", "12k", 0.4966, 0.9932, 0.1494]], "relaxed_in": "r²SCAN", "starting_structure": "a calculated one from the Materials Project"}, "values": {"formation_energy_with_its_atom_put_in_its_element_eV": 11.29, "the_same_with_no_atom_moved_eV": 13.41, "element_as": "fcc Al (space group Fm-3m)", "change_of_net_moment_muB": null}, "ground_state": {"method": "r²SCAN", "program": "dft", "energy_above_hull_meV_per_atom": 3, "magnetic_order": "none"}, "notes_on_the_results": {"notes": ["Of the sites that DFT relaxed, the cheapest is Al5.", "Relaxing moves the nearest atoms: 6 O by 0.08 to 0.21 Å outwards.", "It has a moment of 2.78 μB. This cell's electrons don't divide between the spins in whole numbers, as a lone defect's would, so its moment is unsure. The crystal's gap in r²SCAN is 5.42 eV, and the vacancy leaves 2.0 empty states in it, about 1.0 eV above the valence band, and 1.0 holes in the valence band or near it. Electrons or holes crowd the band of so small a cell, and an estimate of that, 0.24 eV, has been taken off the energy. Even so, the vacancy's energy can lie 0.5 eV from a lone one's.", "Many real oxides, nitrides and halides trap a hole on one or two anions beside a cation's vacancy, and a functional without exact exchange tends to spread it. So such a vacancy's empty levels may lie much deeper in the gap, and nothing here shows that it is a shallow acceptor.", "The vacancy is set against the supercell relaxed without it, which lies 0.02 eV under the undistorted crystal. A learned potential (PET-OMat) gave DFT its first guesses. It also pushed the atoms around this vacancy to look for other minima, and the lowest that it reached in that way led DFT to a higher form. From the undistorted crystal, DFT reached the same energy. Nine further starting structures for DFT, on three of the sites, had a new bond between two of the vacancy's anions. Those gave no clearly lower form. Also relaxed: Al5 from a pushed guess, 0.12 eV higher, but 0.12 eV lower without our estimates for crowded bands (its largest move is O's 0.71 Å and its shortest new contact is O–O at 1.34 Å); Al3, 0.24 eV higher (its largest move is Al's 0.23 Å); Al1 from its first guess, 0.26 eV higher (its largest move is Al's 0.32 Å); Al5 from a starting structure with bonded anions, 1.08 eV higher; Al1 from a starting structure with bonded anions, 1.69 eV higher; Al5 from a starting structure with bonded anions, 1.88 eV higher; Al5 from a starting structure with bonded anions, 2.55 eV higher. Further sites were relaxed only with that potential, which puts Al2 and Al4 higher, though it can misrank them."]}, "run_times": {"this_property": ["Choice of a supercell: 2 s on 16 vCPUs (AMD EPYC).", "The learned potential PET-OMat, relaxations of a supercell with a vacancy (191 atoms, 5 defect positions): 4.8 min on 16 vCPUs (AMD EPYC).", "r²SCAN relaxation in a fixed cell, 31 runs (4 k-points): from 39 s (191 atoms, 8 steps) to 4.7 min (191 atoms, spin-polarised, 12 steps) on 16 vCPUs (AMD EPYC), summing to 57 min.", "r²SCAN single point, 41 runs: from 13 s (64 atoms, 54 k-points) to 3.9 min (191 atoms, 18 k-points, spin-polarised) on 16 vCPUs (AMD EPYC), summing to 50 min.", "r²SCAN single point (64 atoms, 12 k-points): 13 s on 4 vCPUs (AMD EPYC).", "Together these used 30 vCPU-hours.", "Its runs, timed or not, include those on the perfect crystal, but not any shared ones behind its element's energy."]}}